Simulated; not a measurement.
{"formula": "NdIr3", "space_group": "R-3m", "property": "Bader charges", "method": {"name": "r²SCAN, with Bader's analysis of the density", "program": "our DFT code", "known_error": "In our tests on ten compounds of lanthanides with 4f in the core, our DFT code's charge on the lanthanide was 0.03 to 0.08 e higher than VASP's, and no other element's differed by more."}, "notes": ["Sites are numbered by element in the order of the structure's list, and are given only where an element's atoms differ by 0.05 e or more.", "A Bader charge is not an oxidation state: in a salt it's usually smaller, and in an alloy it also counts how the atoms share the space.", "Our own script averages the atoms' charges, and gives any maximum of the density on a bond between two like atoms of a non-metal or metalloid to those atoms.", "Electrons between the atoms, as in an electride, count as an atom's unless the density has a maximum there.", "The values leave out spin–orbit coupling.", "The remaining notes are on the crystal's structure and ground state.", "Nd is calculated as trivalent, with its 4f electrons held in the core, so their moment and levels are left out. Its PAW file is pslibrary's, regenerated with an added f projector that was set by agreement with VASP.", "The ground state's values with spin–orbit coupling are our DFT code's without it, plus the changes that VASP finds in r²SCAN, since our DFT code can't add it with our PAW files that hold 4f electrons in the core."], "caution": "The crystal's structure or ground state is in some doubt; see the notes after the results.", "values": {"mean_charges_e": {"Nd": 1.64, "Ir": -0.55}, "charges_of_unlike_sites_e": {"Nd1": 1.71, "Nd2": 1.6, "Ir1": -0.78, "Ir2": -0.34, "Ir3": -0.58}, "mean_basin_volumes_Å3": {"Nd": 17.5, "Ir": 18.4}}, "structure": {"cell": {"a": 5.349, "c": 26.4}, "sites": [["Nd", "3a", 0, 0, 0], ["Nd", "6c", 0, 0, 0.1395], ["Ir", "3b", 0, 0, 0.5], ["Ir", "6c", 0, 0, 0.3318], ["Ir", "18h", 0.1646, 0.8354, 0.4139]], "relaxed_in": "r²SCAN", "starting_structure": "a calculated one from the Materials Project"}, "ground_state": {"method": "r²SCAN", "program": "our DFT code", "energy_above_hull_meV_per_atom": 0, "magnetic_order_without_4f_moments": "none"}, "notes_on_the_results": {"notes": ["The remaining notes are on the crystal's structure and ground state.", "Learned potentials relaxed some other structures of this formula and put them higher, and DFT didn't calculate them, so one may still be lower."]}, "run_times": {"this_property": ["Our DFT code, r²SCAN single point with Bader charges (12 atoms, 500 k-points): 51 s on 4 vCPUs (AMD EPYC)."]}}